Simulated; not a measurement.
{"film": "amorphous In–Zn oxide (In:Zn = 2:1)", "defect": "none", "method": "Plane-wave PAW DFT in VASP 6.6.1, with the potentials In_d, Ga_d_GW, Zn, O and H, at 450 eV, in a periodic amorphous cell of about 72 metal atoms, made self-consistent at the one k-point (¼, ¼, ¼). Each run begins with a rough one in PBEsol, which in a charged cell gives a BRMIX warning, as it starts from neutral atoms. Every run is a single point at a structure that r²SCAN relaxed in our DFT code, in a cell that a learned potential had quenched. r²SCAN and LAK are meta-GGAs, and HSE06 is a screened hybrid. A shift is a core electron's binding energy, as XPS sees it, less its element's mean in the perfect cell. An initial-state shift has no hole, and is that of the depth of r²SCAN's 1s level, for the metals too. A shift with the hole comes from the cost in total energy of taking an electron from one atom's O 1s, In 3d, Ga 2p or Zn 2p shell and out of the cell, while the valence electrons relax, without spin, and the atoms and the other core electrons are held. That cost less the 1s level's depth is set against its mean over eight O, or two atoms of that metal, drawn at random from the perfect cell, and the difference is added to the initial-state shift. So a cell's drawn atoms of one element have the same mean shift in every method, and the methods' agreement on the metals is partly by construction. The crystals were relaxed in r²SCAN in VASP, and then run likewise. In, Ga and Zn count as bonded to O within 2.65, 2.35 and 2.5 Å, and to H within 2.45, 2.2 and 2.25, and H to O within 1.3.", "film's_making": "The film is modelled by 8 cubic, periodic and stoichiometric cells of 168 atoms, with no surface and no hydrogen of their own. A learned potential cooled each from a melt, at 30 K/ps from 1,900 to 700 K, at no pressure. Most compositions were cooled more slowly, but those like this one then tend to crystallise. r²SCAN relaxed the cells to zero pressure, though a cube keeps a shear stress of about 1 GPa, and aged them: it put a vacancy (neutral, and +2) or a proton at each O, or a hydride beside each metal atom, relaxed, undid that and relaxed again, and kept any form that was over 0.04 eV lower with no O–O or metal–metal bond. A wider search can still find lower ones. A sputtered or ALD film isn't made so, and its structure may differ.", "known_errors": "An initial-state shift can have the wrong sign beside a defect: in our first 450 or so defects, r²SCAN's hole added 0.4 to 1.0 eV at a hydroxyl, and took 0.3 to 1.0 eV from a metal with trapped electrons, 0.2 ± 0.1 from a hydride's metal and 0.1 ± 0.2 from an O beside a vacancy. Beside a charged defect that was alone, with no free carriers, the shifts would be roughly 0.2 eV higher for each positive charge and lower for each negative one, which can be 100% of them, and that isn't added. The few drawn atoms leave the zero of the shifts with a hole unsure by about 0.04 eV, or 8% of a shift of 0.5 eV. In five defects' cells, a cutoff of 600 eV or four k-points moved r²SCAN's shifts by at most 0.01 eV, or 2% of their mean size. Between gases, such shifts were within about 5% of those of PySCF with all electrons, though each metal had only two or three gases. No larger cell was tried, and no second code has repeated a film.", "lab_check": "Against hydroxyls' measured O 1s shifts in eight crystalline hydroxides and oxyhydroxides, r²SCAN's were 14% (0.16 eV) off on average, mostly too small, which passes our bar of 25%. LAK's and HSE06's were 12% off. In amorphous InGaZnO₄, ZnGa₂O₄ and ZnAl₂O₄, seven separations of O 1s from a metal's line, less the same in that metal's own oxide, were 92% (0.23 eV) off in r²SCAN, which misses that bar, though the sources themselves scatter by 0.1 to 0.3 eV. The shifts of metal–metal bonds in GaSe and InSe had the right sign and were 33% too small, but are too few for a test. No shift at a vacancy or a hydride was checked.", "series": "XPS shifts: perfect cells of amorphous In–Zn oxide (In:Zn = 2:1)", "cell": {"name": "cell 5", "atoms": "In48 Zn24 O96", "side_Å": 12.98, "film's_density_g/cm³": 6.48}, "atoms": [{"line": "In 3d of atom 34", "neighbours": "O at 2.03, 2.06, 2.12 and 2.14 Å; nearest metal Zn at 3.16 Å", "initial-state_shift_in_r²SCAN_eV": 0.57, "shift_with_the_hole_eV": {"r²SCAN": 0.58, "LAK": 0.58, "HSE06": 0.61}}, {"line": "In 3d of atom 43", "neighbours": "O at 2.15, 2.16, 2.26, 2.26, 2.29 and 2.35 Å; nearest metal In at 3.12 Å", "initial-state_shift_in_r²SCAN_eV": 0.2, "shift_with_the_hole_eV": {"r²SCAN": 0.19, "LAK": 0.19, "HSE06": 0.16}}, {"line": "Zn 2p of atom 58", "neighbours": "O at 1.91, 1.93, 1.96 and 2.18 Å; nearest metal Zn at 2.93 Å", "initial-state_shift_in_r²SCAN_eV": -0.06, "shift_with_the_hole_eV": {"r²SCAN": -0.12, "LAK": -0.14, "HSE06": -0.12}}, {"line": "Zn 2p of atom 60", "neighbours": "O at 1.97, 2.00, 2.08, 2.12 and 2.19 Å; nearest metal Zn at 2.91 Å", "initial-state_shift_in_r²SCAN_eV": 0.09, "shift_with_the_hole_eV": {"r²SCAN": 0.15, "LAK": 0.17, "HSE06": 0.15}}, {"line": "O 1s of atom 90", "neighbours_(and_how_many_O_each_metal_has)": "Zn at 2.18 Å (4 O), In at 2.21 Å (6 O), In at 2.23 Å (5 O), In at 2.28 Å (6 O)", "initial-state_shift_in_r²SCAN_eV": 0.01, "shift_with_the_hole_eV": {"r²SCAN": -0.15, "LAK": -0.16, "HSE06": -0.14}}, {"line": "O 1s of atom 94", "neighbours_(and_how_many_O_each_metal_has)": "In at 2.11 Å (5 O), In at 2.17 Å (6 O), In at 2.26 Å (5 O), Zn at 2.27 Å (5 O)", "initial-state_shift_in_r²SCAN_eV": -0.12, "shift_with_the_hole_eV": {"r²SCAN": -0.21, "LAK": -0.21, "HSE06": -0.21}}, {"line": "O 1s of atom 102", "neighbours_(and_how_many_O_each_metal_has)": "Zn at 1.97 Å (4 O), Zn at 1.98 Å (4 O), In at 2.06 Å (4 O), In at 2.35 Å (6 O)", "initial-state_shift_in_r²SCAN_eV": 0.16, "shift_with_the_hole_eV": {"r²SCAN": 0.28, "LAK": 0.26, "HSE06": 0.27}}, {"line": "O 1s of atom 104", "neighbours_(and_how_many_O_each_metal_has)": "Zn at 2.08 Å (5 O), In at 2.11 Å (6 O), In at 2.11 Å (5 O), In at 2.50 Å (6 O)", "initial-state_shift_in_r²SCAN_eV": -0.06, "shift_with_the_hole_eV": {"r²SCAN": -0.03, "LAK": -0.01, "HSE06": -0.04}}, {"line": "O 1s of atom 105", "neighbours_(and_how_many_O_each_metal_has)": "In at 2.12 Å (5 O), In at 2.13 Å (5 O), In at 2.18 Å (5 O)", "initial-state_shift_in_r²SCAN_eV": 0.21, "shift_with_the_hole_eV": {"r²SCAN": 0.19, "LAK": 0.24, "HSE06": 0.21}}, {"line": "O 1s of atom 109", "neighbours_(and_how_many_O_each_metal_has)": "Zn at 1.97 Å (4 O), Zn at 2.02 Å (5 O), In at 2.13 Å (6 O), In at 2.17 Å (6 O)", "initial-state_shift_in_r²SCAN_eV": 0.1, "shift_with_the_hole_eV": {"r²SCAN": 0.24, "LAK": 0.21, "HSE06": 0.21}}, {"line": "O 1s of atom 114", "neighbours_(and_how_many_O_each_metal_has)": "In at 2.15 Å (6 O), In at 2.16 Å (5 O), In at 2.22 Å (6 O), Zn at 2.39 Å (5 O)", "initial-state_shift_in_r²SCAN_eV": -0.34, "shift_with_the_hole_eV": {"r²SCAN": -0.44, "LAK": -0.45, "HSE06": -0.43}}, {"line": "O 1s of atom 158", "neighbours_(and_how_many_O_each_metal_has)": "Zn at 1.96 Å (5 O), In at 2.07 Å (5 O), In at 2.25 Å (6 O), In at 2.30 Å (6 O)", "initial-state_shift_in_r²SCAN_eV": -0.17, "shift_with_the_hole_eV": {"r²SCAN": -0.09, "LAK": -0.1, "HSE06": -0.09}}], "initial-state_shifts_of_all_its_atoms_in_r²SCAN_eV": {"In": {"atoms": 48, "standard_deviation": 0.23, "least": -0.42, "most": 0.57, "mean_by_neighbours,_where_three_or_more_have_them": {"the 21 with 5 O": 0.1, "the 26 with 6 O": -0.1}}, "Zn": {"atoms": 24, "standard_deviation": 0.25, "least": -0.63, "most": 0.35, "mean_by_neighbours,_where_three_or_more_have_them": {"the 17 with 4 O": 0.03, "the 7 with 5 O": -0.08}}, "O": {"atoms": 96, "standard_deviation": 0.28, "least": -0.68, "most": 0.73, "mean_by_neighbours,_where_three_or_more_have_them": {"the 4 with In2Zn": -0.21, "the 24 with In2Zn2": 0.09, "the 12 with In3": -0.07, "the 34 with In3Zn": -0.01, "the 14 with In4": -0.01, "the 3 with InZn2": -0.31}}}, "mean_binding_energy_of_O_1s_less_a_metal_line's,_less_the_same_in_its_crystalline_oxide_eV": {"In 3d, against In₂O₃": {"r²SCAN": -0.08, "LAK": -0.1, "HSE06": -0.13}, "Zn 2p, against ZnO": {"r²SCAN": -0.63, "LAK": -0.64, "HSE06": -0.57}}, "mean_seconds_for_one_hole_on_16_vCPUs,_with_the_last_two_starting_from_r²SCAN's_orbitals": {"the start in PBEsol": 221, "r²SCAN": 479, "LAK": 503, "HSE06": 2068}, "run_times": ["r²SCAN ground state, with core levels and field gradients, in VASP (168 atoms): 785 s on 16 vCPUs (AMD EPYC).", "single points with a core hole in r²SCAN, then LAK, then HSE06, in VASP, 12 runs (168 atoms): 2,371 to 4,427 s each on 16 vCPUs (AMD EPYC, Intel Xeon).", "LAK ground state, with core levels and field gradients, in VASP (168 atoms): 674 s on 16 vCPUs (AMD EPYC).", "HSE06 ground state, with core levels and field gradients, in VASP (168 atoms): 2,531 s on 16 vCPUs (Intel Xeon)."]}